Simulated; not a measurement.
{"formula": "LaAc2CuS5", "space_group": "Cmc2_1", "property": "electric field gradients and quadrupole couplings", "method": {"name": "r²SCAN", "program": "dft", "known_error": "In our tests on 74 crystals, 83 quadrupole couplings of various elements lay typically 10% from the measured ones, and within 25% four times in five, though small ones can be far off."}, "notes": ["The gradients are for atoms at rest. Vzz is the tensor's principal value of largest size. A coupling is the size of eQVzz/h, for the isotope's tabulated quadrupole moment Q (Stone, IAEA, INDC(NDS)-0833, 2021). A site's number counts its element's sites in the structure's order.", "We haven't compared a gradient at Ac1 and Ac2 with measurement, so the known error doesn't cover it.", "The values leave out spin–orbit coupling.", "The remaining notes are on the crystal's structure and ground state.", "r²SCAN puts Cu's and Ag's filled d levels too high, so such a compound's gap is typically 0.6 to 1.1 eV too narrow, and can close."], "caution": "Some of these results are doubtful; see the notes after them.", "structure": {"cell": {"a": 4.128, "b": 17.108, "c": 12.567}, "sites": [["La", "4a", 0, 0.1751, 0], ["Cu", "4a", 0, 0.4535, 0.3909], ["Ac", "4a", 0, 0.112, 0.6645], ["Ac", "4a", 0, 0.1234, 0.3182], ["S", "4a", 0, 0.0127, 0.973], ["S", "4a", 0, 0.2968, 0.6604], ["S", "4a", 0, 0.3196, 0.3374], ["S", "4a", 0, 0.3432, 0.9918], ["S", "4a", 0, 0.4902, 0.7242]], "relaxed_in": "r²SCAN", "starting_structure": "a calculated one from the Alexandria database"}, "values": {"sites": {"La": {"Vzz_1e21_V_per_m2": -8.46, "asymmetry": 0.78, "isotope": "139La", "quadrupole_coupling_size_MHz": 42.1, "highest_NQR_line_MHz": 8.44}, "Cu": {"Vzz_1e21_V_per_m2": 3.29, "asymmetry": 0.03, "Vzz_axis": "along b", "isotope": "63Cu", "quadrupole_coupling_size_MHz": 17.5, "highest_NQR_line_MHz": 8.76}, "Ac1": {"Vzz_1e21_V_per_m2": -9.44, "asymmetry": 0.77}, "Ac2": {"Vzz_1e21_V_per_m2": 9.15, "asymmetry": 0.23}, "S1": {"Vzz_1e21_V_per_m2": -4.99, "asymmetry": 0.94, "isotope": "33S", "quadrupole_coupling_size_MHz": 8.37, "highest_NQR_line_MHz": 4.77}, "S2": {"Vzz_1e21_V_per_m2": -1.93, "asymmetry": 0.16, "isotope": "33S", "quadrupole_coupling_size_MHz": 3.25, "highest_NQR_line_MHz": 1.63}, "S3": {"Vzz_1e21_V_per_m2": 3.35, "asymmetry": 0.3, "isotope": "33S", "quadrupole_coupling_size_MHz": 5.63, "highest_NQR_line_MHz": 2.86}, "S4": {"Vzz_1e21_V_per_m2": -3.48, "asymmetry": 0.35, "isotope": "33S", "quadrupole_coupling_size_MHz": 5.84, "highest_NQR_line_MHz": 2.98}, "S5": {"Vzz_1e21_V_per_m2": 2.34, "asymmetry": 0.5, "isotope": "33S", "quadrupole_coupling_size_MHz": 3.93, "highest_NQR_line_MHz": 2.04}}}, "ground_state": {"method": "r²SCAN", "program": "dft", "energy_above_hull_meV_per_atom": 18, "magnetic_order": "none"}, "notes_on_the_results": {"notes": ["Among the atoms of Cu, Vzz lies along 2 different directions.", "By Löwdin's projections, Cu's d orbitals hold 9.75 electrons, and dxy + dx²−y² − (dxz + dyz)/2 − dz² is +0.02, with z along the axis of Vzz. These counts move charge from anions to cations, so they compare only between sites with like neighbours, and to about 0.03 electron. A positive imbalance makes Vzz more positive, but uneven p orbitals, which aren't counted, often outweigh it.", "Where the asymmetry is near 1, Vzz's sign and axis say little."]}, "run_times": {"this_property": ["r²SCAN single point with electric field gradients (18 atoms, 120 k-points): 35 s on 16 vCPUs (Intel Xeon).", "r²SCAN single point (18 atoms, 120 k-points): 51 s on 16 vCPUs (Intel Xeon).", "Together these used 23 vCPU-minutes."]}}